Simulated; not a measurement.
{"reaction": "Zr(iPr)(NMe2)3 → ZrH(NMe2)3 + propene", "what": "β-Hydride elimination from iPr in tris(dimethylamido)(isopropyl)zirconium, in the gas", "ligands": {"iPr": "isopropyl", "NMe2": "dimethylamido"}, "about": "Each species is calculated as one uncharged molecule in vacuum, in its lowest form found, whatever its form in a real solid, liquid or vapour. Molecules are chosen to fill series, and some have never been made.", "series": ["β-Hydride elimination from iPr in M(iPr)(NMe2)3, in the gas", "β-Hydride elimination from X in Zr(NMe2)3X, in the gas", "β-Hydride elimination from iPr in Zr(iPr)Z3, in the gas"], "method": {"program": "The DFT code, in Gaussian basis sets, with all electrons and scalar relativity (X2C).", "structures": "Shapes, conformers and spins were searched with the learned potential OrbMol-v2. The lowest few of each spin were then relaxed in PBE0-D3(BJ), which also gave the harmonic vibrations. That used x2c-TZVPPall on C and H, and the energies' basis on other atoms.", "energies": "Single points on those structures, each with a search for lower electronic states, in x2c-TZVPPall (quadruple zeta from K on) with added diffuse functions, and with no counterpoise correction. Open shells are unrestricted, and so is a singlet where that lowers it. Each species has the spin that is lowest in ωB97M-V, which is the main method. ωB97M(2) is a double hybrid.", "CCSD(T)": "On restricted Hartree–Fock orbitals, in x2c-TZVPPall, plus MP2's change on going to x2c-QZVPPall with added diffuse functions. Hf to Hg instead have cc-pwCVTZ-PP and cc-pwCVQZ-PP, with core potentials. The valence is correlated, with any shells just under it, and the rest is frozen. It isn't extrapolated to a complete basis.", "thermal_terms": "An ideal gas at 1 bar, of rigid rotors with PBE0-D3(BJ)'s unscaled harmonic vibrations. The entropy of modes under about 100 cm⁻¹ is damped by Grimme's formula. Only one conformer counts, so entropies and free energies of floppy molecules are rough. All the methods share these terms, and the spin–orbit shift.", "charges_and_bond_orders": "Intrinsic charges and spin populations come from the DFT code's own form of intrinsic atomic orbitals, and bond orders are Wiberg–Mayer indices in similar orbitals.", "spin_orbit_coupling": "Its shift is that of self-consistent two-component PBE0, in a triple-zeta basis with spin–orbit core potentials on heavy atoms. A light degenerate radical has its first-order lowering instead, and a free F, Cl or Br atom has its hydride's shift plus that lowering (an atom's from the DFT code's built-in PBE atom)."}, "check_against_measurements": "This kind of step is unchecked, as the check had no such case. On 16 measured enthalpies of reductive elimination (of H2, CH4, SiH4 or a halogen, mostly from groups 13 and 14), ωB97M-V is off by a mean of 11 kJ/mol (3.7%), and passes the marks that were set beforehand.", "check_of_the_search": "Of 139 random reactions that were searched again, with 2.5 times the effort and other random starts, 0 of 263 species and 2 of 32 saddles came out over 4 kJ/mol lower. The largest fall in a barrier was 41 kJ/mol (13%). The reaction enthalpies moved by a mean of 0.1 kJ/mol (0.04%). That leaves out 1 whose repeat hadn't ended.", "products_less_reactants": {"enthalpy_at_298_K_kJ_per_mol": {"ωB97M-V": 95.1, "PBE0-D3(BJ)": 109.4, "r²SCAN-D4": 101.0, "ωB97M(2)": 97.2, "CCSD(T)": 96.4}, "agreement": "The 5 values agree on its sign. They span 14 kJ/mol, or 15% of ωB97M-V's.", "its_parts_kJ_per_mol": {"ωB97M-V electronic energy": 111.1, "spin–orbit shift": 0.0, "PBE0-D3(BJ) zero-point energy": -16.2, "heating to 298 K": 0.1}, "PBE0-D3(BJ)_entropy_at_298_K_J_per_mol_K": 165, "ωB97M-V_Gibbs_energy_at_1_bar_kJ_per_mol": {"298 K": 46, "500 K": 11, "700 K": -24}, "D3(BJ)_dispersion's_part_of_PBE0's_value_kJ_per_mol": 21.5}, "barrier": {"path": "One step, in the reactant's spin, in which a hydrogen moves from the ligand's β carbon to the centre, through a four-membered ring. No other mechanism was searched, and one may be faster.", "search": "It's the lowest found in 40 tries with the learned potential OrbMol-v2, refined in PBE0-D3(BJ). It was followed downhill to both sides in PBE0-D3(BJ) too.", "check_against_measurements": "This reaction counts as unchecked, as the check had too few cases like it. A check on 9 measured activation energies (of β-hydride elimination from alkyls of B, Al and Ga, and of the decay of SiH4, Si2H6 and GeH4) missed its marks, as only 5 gave a saddle in PBE0. With ωB97M-V added for such saddles, 9 of the same cases give one, and ωB97M-V is off by a mean of 10 kJ/mol (6.3%), and most on Si2H6, whose saddle lies under its products. Its changes between like molecules are 83% off, and too few are clear for a verdict.", "from_the_separate_reactants_to_the_saddle_without_tunnelling": {"enthalpy_at_298_K_kJ_per_mol": {"ωB97M-V": 123.5, "PBE0-D3(BJ)": 125.6, "r²SCAN-D4": 118.7, "ωB97M(2)": 126.7, "CCSD(T)": 126.1}, "agreement": "The 5 values agree on its sign. They span 8 kJ/mol, or 6% of ωB97M-V's.", "its_parts_kJ_per_mol": {"ωB97M-V electronic energy": 137.5, "spin–orbit shift": 0.0, "PBE0-D3(BJ) zero-point energy": -12.2, "heating to 298 K": -1.8}, "PBE0-D3(BJ)_entropy_at_298_K_J_per_mol_K": -15, "ωB97M-V_Gibbs_energy_at_1_bar_kJ_per_mol": {"298 K": 128, "500 K": 130, "700 K": 133}, "D3(BJ)_dispersion's_part_of_PBE0's_value_kJ_per_mol": -2.0}, "saddle_in_PBE0-D3(BJ)": {"imaginary_wavenumber_cm⁻¹": 187, "breaking": [{"bond": "C–H", "length_Å": 1.904, "order": 0.21}, {"bond": "Zr–C", "length_Å": 2.588, "order": 0.29}], "forming": [{"bond": "Zr–H", "length_Å": 1.9, "order": 0.6}], "moving_hydrogen's_intrinsic_charge_e": -0.24, "centre's_intrinsic_charge_e": 1.26, "atoms_Å": "Zr 0.000 0.000 0.000; C -0.222 -1.314 -3.191; C -0.148 -1.856 -1.797; C 1.015 -2.183 -1.170; H -0.477 -2.112 -3.896; H 0.737 -0.896 -3.503; H -0.976 -0.532 -3.291; H -1.078 -2.198 -1.346; H 1.721 -0.801 -0.067; H 1.017 -2.804 -0.283; H 1.970 -2.091 -1.672; C 2.405 1.085 1.945; N 1.079 1.045 1.400; C 0.263 2.118 1.922; H 2.398 0.987 3.042; H 2.914 2.036 1.719; H 3.003 0.273 1.534; H 0.673 3.110 1.680; H -0.754 2.085 1.510; H 0.160 2.058 3.016; C -1.414 -1.195 2.568; N -1.458 -0.834 1.177; C -2.753 -1.052 0.586; H -0.431 -0.970 2.984; H -1.610 -2.267 2.722; H -2.165 -0.645 3.155; H -2.769 -0.730 -0.463; H -3.543 -0.486 1.102; H -3.050 -2.112 0.603; C 0.517 1.897 -2.114; N -0.607 1.417 -1.357; C -1.831 2.098 -1.652; H 0.413 1.715 -3.195; H 0.686 2.974 -1.972; H 1.443 1.390 -1.797; H -2.142 1.961 -2.700; H -2.642 1.728 -1.019; H -1.750 3.183 -1.484"}}, "rates": {"method": "Transition-state theory for this one path, with no tunnelling or recrossing. It's capped where the step or its reverse would outrun the collisions of hard spheres 5 Å across. It's the forward rate alone, in the high-pressure limit, so a small molecule at a reactor's pressure can be far slower, and a surface far faster. The rates aren't checked against measurements, and an error of 10 kJ/mol changes one 8-fold at 300 °C. The methods share their entropies, whose error can be tenfold too, and isn't in the spread.", "200 °C": {"log10_of_the_rate_per_s": {"ωB97M-V": -1.4, "PBE0-D3(BJ)": -1.6, "r²SCAN-D4": -0.8, "ωB97M(2)": -1.7, "CCSD(T)": -1.7}, "spread_across_methods_in_powers_of_ten": 0.9, "in_ωB97M-V": {"set_by": "the saddle", "ΔH_kJ_per_mol": 123, "log10_of_the_prefactor_of_exp(−ΔH/RT)_per_s": 12.2}}, "300 °C": {"log10_of_the_rate_per_s": {"ωB97M-V": 1.1, "PBE0-D3(BJ)": 0.9, "r²SCAN-D4": 1.5, "ωB97M(2)": 0.8, "CCSD(T)": 0.9}, "spread_across_methods_in_powers_of_ten": 0.7, "in_ωB97M-V": {"set_by": "the saddle", "ΔH_kJ_per_mol": 123, "log10_of_the_prefactor_of_exp(−ΔH/RT)_per_s": 12.3}}, "400 °C": {"log10_of_the_rate_per_s": {"ωB97M-V": 2.8, "PBE0-D3(BJ)": 2.7, "r²SCAN-D4": 3.2, "ωB97M(2)": 2.6, "CCSD(T)": 2.6}, "spread_across_methods_in_powers_of_ten": 0.6, "in_ωB97M-V": {"set_by": "the saddle", "ΔH_kJ_per_mol": 123, "log10_of_the_prefactor_of_exp(−ΔH/RT)_per_s": 12.4}}}, "species": [{"species": "Zr(iPr)(NMe2)3", "name": "tris(dimethylamido)(isopropyl)zirconium", "formula": "C9H25N3Zr", "spin": "singlet", "starts_relaxed": {"by the learned potential": 32, "by DFT, until clearly higher": 1}, "in_PBE0-D3(BJ)": {"bonds_to_the_centre": [{"ligand": "iPr", "count": 1, "distances_Å": {"Zr–C": 2.273}, "bond_order": 0.75, "relaxed_force_constant_N_per_m": 157, "ligand's_intrinsic_charge_e": -0.42}, {"ligand": "NMe2", "count": 3, "distances_Å": {"Zr–N": 2.037}, "bond_order": 0.99, "relaxed_force_constant_N_per_m": 285, "ligand's_intrinsic_charge_e": -0.31}], "angles_degrees": {"C–Zr–N": [103, 105, 106], "N–Zr–N": [113, 114]}, "centre's_charge_e": {"intrinsic": 1.35, "Bader": 2.31}, "dipole_moment_D": 1.6, "highest_filled_level_eV": -5.65, "orbital_gap_eV": 5.33, "zero_point_energy_kJ_per_mol": 880.9, "entropy_at_298_K_J_per_mol_K": 625, "strongest_harmonic_infrared_bands_[cm⁻¹,km/mol]": [[980, 364], [1291, 160], [2967, 673], [2984, 162], [3005, 263]], "atoms_Å": "Zr 0.000 0.000 0.000; C 0.030 -2.522 -1.984; C 0.960 -1.786 -1.028; C 2.258 -1.398 -1.727; H 0.522 -3.380 -2.462; H -0.310 -1.868 -2.796; H -0.862 -2.905 -1.481; H 1.211 -2.470 -0.201; H 2.961 -0.897 -1.054; H 2.780 -2.271 -2.145; H 2.072 -0.720 -2.567; C 1.676 -0.468 2.360; N 1.393 0.552 1.381; C 2.222 1.715 1.535; H 1.492 -0.120 3.387; H 2.718 -0.813 2.307; H 1.044 -1.352 2.203; H 3.290 1.473 1.437; H 1.979 2.466 0.780; H 2.086 2.184 2.520; C -2.081 -0.967 2.205; N -1.713 -0.724 0.837; C -2.753 -1.094 -0.090; H -1.277 -0.670 2.881; H -2.300 -2.029 2.387; H -2.978 -0.399 2.491; H -2.438 -0.924 -1.127; H -3.674 -0.514 0.069; H -3.015 -2.159 -0.011; C 0.873 1.976 -2.016; N -0.321 1.388 -1.460; C -1.519 1.893 -2.074; H 0.967 1.778 -3.093; H 0.900 3.066 -1.875; H 1.773 1.567 -1.541; H -1.546 1.680 -3.153; H -2.406 1.445 -1.623; H -1.606 2.983 -1.958"}}, {"species": "ZrH(NMe2)3", "name": "tris(dimethylamido)hydridozirconium", "formula": "C6H19N3Zr", "spin": "singlet", "starts_relaxed": {"by the learned potential": 32, "by DFT, until clearly higher": 1}, "in_PBE0-D3(BJ)": {"bonds_to_the_centre": [{"ligand": "H", "count": 1, "distances_Å": {"Zr–H": 1.895}, "bond_order": 0.79, "relaxed_force_constant_N_per_m": 138, "ligand's_intrinsic_charge_e": -0.39}, {"ligand": "NMe2", "count": 3, "distances_Å": {"Zr–N": 2.027}, "bond_order": 1.02, "relaxed_force_constant_N_per_m": 295, "ligand's_intrinsic_charge_e": -0.29}], "angles_degrees": {"H–Zr–N": [106], "N–Zr–N": [112]}, "centre's_charge_e": {"intrinsic": 1.26, "Bader": 2.29}, "dipole_moment_D": 2.25, "highest_filled_level_eV": -6.14, "orbital_gap_eV": 5.85, "zero_point_energy_kJ_per_mol": 655.4, "entropy_at_298_K_J_per_mol_K": 526, "strongest_harmonic_infrared_bands_[cm⁻¹,km/mol]": [[569, 270], [977, 373], [1570, 390], [2975, 400], [3013, 220]], "atoms_Å": "Zr 0.000 0.000 0.000; H -0.863 1.528 0.715; C 2.307 0.730 -2.099; N 0.935 0.617 -1.690; C 0.005 1.064 -2.700; H 2.513 0.130 -2.997; H 2.577 1.770 -2.335; H 2.974 0.381 -1.309; H 0.076 0.467 -3.621; H -1.031 0.986 -2.342; H 0.164 2.116 -2.969; C 1.421 -1.821 2.222; N 1.306 -0.637 1.416; C 2.342 0.332 1.683; H 1.364 -1.590 3.295; H 2.378 -2.335 2.051; H 0.622 -2.526 1.987; H 2.207 1.232 1.068; H 3.345 -0.063 1.465; H 2.333 0.666 2.729; C -1.991 -1.968 -1.564; N -1.457 -1.359 -0.378; C -2.120 -1.797 0.829; H -3.058 -1.741 -1.695; H -1.894 -3.063 -1.536; H -1.461 -1.614 -2.451; H -1.702 -1.291 1.711; H -3.193 -1.565 0.816; H -2.011 -2.878 0.992"}}, {"species": "propene", "name": "propene", "formula": "C3H6", "smiles": "C=CC", "spin": "singlet"}], "run_times": ["search over shapes, conformers and spins, with the learned potential OrbMol-v2, 3 runs (9 to 38 atoms): 18 to 484 s each on 4 vCPUs (AMD EPYC).", "PBE0-D3(BJ) relaxations and vibrations, in the DFT code, 2 runs (29 to 38 atoms): 137 to 549 s each on 16 vCPUs (AMD EPYC).", "single points in four functionals, with PBE0's charges and bond orders, in the DFT code, 3 runs (29 to 38 atoms): 167 to 527 s each on 16 vCPUs (AMD EPYC, Intel Xeon).", "PBE0-D3(BJ) relaxations and vibrations, in the DFT code (9 atoms): 12 s on 4 vCPUs (AMD EPYC).", "single points in four functionals, with PBE0's charges and bond orders, in the DFT code (9 atoms): 27 s on 4 vCPUs (AMD EPYC).", "PBE0 single points without and with spin–orbit coupling, in the DFT code, 2 runs (38 atoms): 35 to 38 s each on 16 vCPUs (AMD EPYC, Intel Xeon).", "CCSD(T) in a triple-zeta basis, and MP2 in a quadruple-zeta one, in the DFT code, 3 runs (29 to 38 atoms): 46 to 98 s each on one H200.", "PBE0 single points without and with spin–orbit coupling, in the DFT code (29 atoms): 17 s on 8 vCPUs (AMD EPYC).", "PBE0 single points without and with spin–orbit coupling, in the DFT code (9 atoms): 4 s on 4 vCPUs (AMD EPYC).", "CCSD(T) in a triple-zeta basis, and MP2 in a quadruple-zeta one, in the DFT code (9 atoms): 7 s on 8 vCPUs (AMD EPYC).", "search for the saddle point, with the learned potential OrbMol-v2 (38 atoms): 1,707 s on 4 vCPUs (AMD EPYC).", "PBE0-D3(BJ) saddle search and vibrations, in the DFT code (38 atoms): 2,051 s on 16 vCPUs (Intel Xeon)."]}